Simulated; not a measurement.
{"formula": "Ti4PtC2", "space_group": "Cmcm", "property": "Bader charges", "method": {"name": "r²SCAN, with Bader's analysis of the density", "program": "our DFT code", "known_error": "In our tests on over 100 crystals, our DFT code's and VASP's mean charges of an element differed by 0.01 e in the median, and by about 0.3 e at most, in perchlorates, where our DFT code's match a calculation with all the electrons."}, "notes": ["Sites are numbered by element in the order of the structure's list, and are given only where an element's atoms differ by 0.05 e or more.", "A Bader charge is not an oxidation state: in a salt it's usually smaller, and in an alloy it also counts how the atoms share the space.", "Our own script averages the atoms' charges, and gives any maximum of the density on a bond between two like atoms of a non-metal or metalloid to those atoms.", "Electrons between the atoms, as in an electride, count as an atom's unless the density has a maximum there.", "The values leave out spin–orbit coupling."], "values": {"mean_charges_e": {"Ti": 1.53, "Pt": -2.1, "C": -2.02}, "charges_of_unlike_sites_e": {"Ti1": 1.69, "Ti2": 1.3, "Ti3": 1.57}, "mean_basin_volumes_Å3": {"Ti": 9.6, "Pt": 25.5, "C": 13.8}}, "structure": {"cell": {"a": 3.114, "b": 10.512, "c": 11.174}, "sites": [["Ti", "4a", 0, 0, 0], ["Ti", "4c", 0, 0.4207, 0.25], ["Ti", "8f", 0, 0.2632, 0.6047], ["Pt", "4c", 0, 0.1087, 0.25], ["C", "8f", 0, 0.3654, 0.0587]], "relaxed_in": "r²SCAN", "starting_structure": "a calculated one from the Alexandria database"}, "ground_state": {"method": "r²SCAN", "program": "our DFT code", "energy_above_hull_meV_per_atom": 54, "magnetic_order": "none"}, "run_times": {"this_property": ["Our DFT code, r²SCAN single point with Bader charges (14 atoms, 576 k-points): 20 s on 16 vCPUs (AMD EPYC)."]}}